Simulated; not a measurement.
{"material": "amorphous SiO₂/largely crystalline HfO₂ with an oxide layer of 50% B and 50% Pa, at 3.6×10¹⁴ cations/cm²", "family": "thinner and thicker dipole layers between amorphous silica and largely crystalline hafnia", "design": {"dopant": "Pa", "codopant": "B", "share": 50, "cations": 4}, "added_cations_1e14_per_cm2": {"B": 1.81, "Pa": 1.81}, "method": "Learned potentials made this structure. NEP89 quenched the two films, and PET-MAD relaxed them, and then, with every mass set to 25 u, melted the middle of the stack at 5000 K, held it at 3200 K for 4.5 ps, cooled it to 1400 K in 9 ps and then to 100 K, and relaxed it. r²SCAN at 500 eV (PAW, Γ point, dipole correction) then relaxed it for up to 12 steps, towards 0.12 eV/Å. Atoms tagged 0 stayed where the potentials put them, and those tagged 2 moved as one body. The undoped stacks' and crystalline oxides' values were calculated beforehand in the DFT code, with the same PAW files. A threshold shift is the vacuum step of a blank, which is the same stack with a layer of HfO₂, less this stack's. The blank's layer has as many cations as this one. What HSE06 adds to the blank is taken from a blank with eight. No cell was tested for whether bonds still join the silica to the hafnia.", "check_against_measurements": "At this dose the method failed its check. With La, Al and Y, mean shifts from the blank were 0.165 V off, where predicting no shift gives 0.166, though the three came out in the measured order. From the stack with no layer, which wasn't the check's zero, they were 0.05 V off. The measured values were interpolated or scaled from other doses, and the other elements and quantities are unchecked at this one. No measured shift was compared for B. No measured shift was compared for Pa.", "limits": "There is no silicon channel, gate metal or fixed charge, and the layer was put at the interface by hand. The potentials have no explicit long-range electrostatics. PET-MAD's energies favour large dipoles more than r²SCAN's do, so it probably exaggerates differences between layers. The slab's free faces can set its gap. The melt's height is fixed by an assumed volume for each oxide, which the added thickness mostly repeats.", "note": "This is one small glass. Its step scatters from glass to glass by 0.6 to 1.2 V, depending on the layer, so only the mean of many is a prediction. A state's shares are as the DFT code divides it among the atoms, and another division would give other shares.", "zero_of_the_shifts": "The blank only adds HfO₂ to HfO₂, which should shift nothing, yet its vacuum step lies 0.21 ± 0.05 V from that of the stack with no layer, for an unknown cause. So the zero of these shifts is unsure by about that much, and those from the blank were mostly more negative than the measured ones.", "threshold_shift_of_all_cells_V": {"mean": -0.231, "standard_error": 0.065, "cells": 126, "mean_from_the_stack_with_no_layer": -0.014}, "r2SCAN": {"vacuum_step_hafnia_less_silica_eV": -1.317, "slab_gap_eV": 2.959, "highest_filled_state_shares": {"O": 0.95, "Si": 0.0, "Hf": 0.05, "Pa": 0.0, "B": 0.0}, "lowest_empty_state_shares": {"O": 0.09, "Si": 0.0, "Hf": 0.01, "Pa": 0.9, "B": 0.0}, "threshold_shift_V": -0.279, "largest_force_left_eV_per_angstrom": 0.08, "dopants": {"B": {"effective_coordination_number": 2.94, "oxygen_bond_angstrom": 1.367, "share_of_its_oxygens_on_Si": 0.17, "share_of_its_oxygens_on_Hf": 0.83}, "Pa": {"effective_coordination_number": 4.8, "oxygen_bond_angstrom": 2.161, "share_of_its_oxygens_on_Si": 0.42, "share_of_its_oxygens_on_Hf": 0.75}}, "Si_O_Si_bridges": 43, "oxygens_on_one_Si": 10, "O_O_bonds": 0}, "structure_from_the_learned_potentials": {"cell_angstrom": [10.5, 10.5, 28.0], "elements": "O O Si O O O O O O Si Si O Si Si Si O O O Si O O O Si O O O Si Si O O Si O O O Si O Si O O Si O O O O O Si O Si O Si Si O O Si Si Si O O O O O Si O O O O Si Si O O O O Hf O O Hf Hf O O Hf O O O Hf O O O O O O O O O Hf O O O Hf Hf O O Hf O Hf O O Hf O Hf O Hf O O O Hf O Hf Hf O O O O O Hf Hf O Hf Hf Hf Hf O O O O O O Hf O O O O Hf O O O O O O O Pa B B Pa O O O", "tags": "011110111000001011111011111000010110111000100010011000110110111011010101211221211111222112112222112221111222212121111222221121121111112211222222111111111111", "positions_angstrom": [[4.499, 5.243, 8.074], [2.008, 2.822, 9.77], [5.097, 4.48, 11.795], [7.047, 9.362, 14.51], [1.393, 7.08, 12.022], [5.368, 9.921, 7.904], [6.231, 3.358, 11.576], [9.332, 10.34, 10.409], [10.248, 6.051, 10.484], [0.792, 3.009, 8.725], [7.914, 2.068, 6.45], [8.447, 5.785, 8.584], [2.76, 0.124, 5.71], [0.438, 2.083, 5.94], [8.686, 6.166, 10.135], [2.792, 8.955, 5.297], [1.181, 4.343, 11.856], [8.258, 7.749, 10.401], [0.436, 5.788, 11.931], [8.096, 4.984, 11.087], [0.915, 10.122, 13.722], [0.823, 3.657, 5.555], [3.531, 8.909, 10.809], [5.95, 0.926, 9.941], [7.237, 9.98, 11.693], [8.608, 2.218, 11.605], [1.665, 0.304, 12.481], [3.788, 9.513, 8.098], [1.086, 4.467, 8.006], [6.609, 2.054, 5.445], [2.963, 7.455, 6.127], [3.83, 7.485, 10.096], [4.731, 3.863, 5.82], [2.813, 1.337, 12.881], [4.087, 5.951, 9.547], [4.02, 1.155, 5.292], [2.39, 3.976, 10.83], [9.125, 8.688, 12.675], [4.884, 9.39, 11.495], [8.201, 5.135, 7.127], [9.337, 1.757, 5.697], [6.716, 5.608, 6.558], [9.57, 8.646, 15.207], [8.079, 3.522, 7.154], [2.84, 0.066, 7.329], [6.01, 0.874, 8.32], [5.28, 5.463, 10.51], [5.057, 2.26, 5.978], [9.622, 5.495, 6.356], [9.753, 1.409, 10.772], [5.838, 0.191, 11.414], [3.342, 8.028, 7.604], [1.396, 0.926, 5.25], [5.08, 5.308, 6.545], [8.348, 8.488, 14.119], [7.777, 3.588, 11.882], [7.493, 1.018, 7.641], [4.298, 0.419, 14.808], [0.636, 1.147, 11.569], [1.676, 6.366, 6.144], [2.68, 5.297, 9.951], [4.224, 1.618, 13.629], [9.989, 2.514, 9.585], [4.261, 6.503, 5.747], [3.258, 9.871, 9.565], [7.87, 3.884, 13.466], [0.707, 5.04, 6.494], [8.514, 9.157, 11.215], [0.707, 1.94, 7.522], [0.537, 2.794, 17.38], [5.08, 1.998, 7.591], [5.401, 1.176, 12.602], [9.228, 4.653, 21.211], [0.154, 7.95, 17.927], [7.723, 7.0, 14.34], [3.976, 2.066, 22.317], [7.476, 2.067, 22.319], [4.298, 3.063, 14.3], [5.726, 6.015, 22.692], [1.929, 8.983, 17.503], [2.237, 10.123, 19.119], [5.716, 10.152, 19.168], [9.183, 10.18, 19.037], [9.196, 9.224, 17.206], [0.472, 8.79, 20.935], [9.229, 3.211, 22.741], [3.976, 8.789, 20.932], [4.961, 6.981, 15.435], [10.018, 4.045, 15.387], [3.98, 6.067, 20.733], [9.276, 5.143, 18.898], [2.261, 8.582, 15.613], [7.471, 8.788, 20.934], [9.221, 9.902, 21.218], [7.474, 6.069, 20.733], [9.222, 0.767, 22.691], [2.253, 4.797, 19.019], [0.686, 6.156, 18.592], [5.724, 9.905, 21.221], [7.481, 3.539, 20.925], [2.225, 3.208, 22.735], [0.445, 1.215, 18.718], [9.157, 2.261, 19.017], [3.885, 5.045, 14.766], [1.953, 3.904, 15.366], [0.477, 6.069, 20.732], [5.729, 4.655, 21.21], [5.725, 0.77, 22.698], [0.473, 7.312, 22.321], [5.576, 7.255, 18.078], [3.975, 7.313, 22.321], [3.508, 1.718, 16.698], [9.22, 8.457, 22.746], [5.786, 4.913, 19.1], [8.545, 5.234, 14.603], [4.016, 9.989, 16.985], [7.367, 6.02, 18.416], [0.475, 2.066, 22.315], [2.224, 6.013, 22.688], [3.979, 3.537, 20.923], [2.225, 0.766, 22.688], [0.472, 0.818, 20.732], [2.528, 7.28, 18.424], [9.09, 3.451, 17.331], [7.471, 7.313, 22.322], [5.633, 2.132, 18.554], [2.486, 3.38, 17.378], [2.224, 9.9, 21.216], [7.325, 1.06, 18.561], [4.112, 5.979, 18.567], [7.291, 10.03, 17.065], [7.998, 7.594, 17.379], [2.374, 2.108, 18.944], [0.464, 10.421, 17.131], [3.982, 0.818, 20.734], [2.224, 8.456, 22.744], [4.143, 0.893, 18.699], [3.912, 4.836, 16.903], [7.472, 0.819, 20.735], [0.477, 3.538, 20.921], [5.722, 8.46, 22.75], [2.228, 4.652, 21.21], [9.225, 6.015, 22.69], [5.727, 3.213, 22.736], [2.422, 6.266, 14.277], [3.724, 3.61, 11.625], [2.354, 9.386, 11.869], [10.04, 5.88, 13.305], [7.803, 4.994, 16.66], [1.289, 7.998, 13.92], [0.78, 4.48, 15.731], [3.906, 0.567, 16.078], [5.988, 8.465, 16.198], [5.063, 5.314, 13.159], [7.889, 2.074, 16.865], [0.8, 5.43, 16.75]]}, "structure_after_r2SCAN": {"cell_angstrom": [10.5, 10.5, 28.0], "elements": "O O Si O O O O O O Si Si O Si Si Si O O O Si O O O Si O O O Si Si O O Si O O O Si O Si O O Si O O O O O Si O Si O Si Si O O Si Si Si O O O O O Si O O O O Si Si O O O O Hf O O Hf Hf O O Hf O O O Hf O O O O O O O O O Hf O O O Hf Hf O O Hf O Hf O O Hf O Hf O Hf O O O Hf O Hf Hf O O O O O Hf Hf O Hf Hf Hf Hf O O O O O O Hf O O O O Hf O O O O O O O Pa B B Pa O O O", "tags": "011110111000001011111011111000010110111000100010011000110110111011010101211221211111222112112222112221111222212121111222221121121111112211222222111111111111", "positions_angstrom": [[4.499, 5.243, 8.074], [2.112, 2.772, 9.655], [5.265, 4.352, 11.749], [7.558, 9.062, 14.675], [1.799, 6.872, 12.082], [5.368, 9.921, 7.904], [6.475, 3.301, 11.659], [9.636, 10.242, 10.558], [10.453, 6.032, 10.502], [0.792, 3.009, 8.725], [7.914, 2.068, 6.45], [8.447, 5.785, 8.584], [2.76, 0.124, 5.71], [0.438, 2.083, 5.94], [8.873, 6.093, 10.132], [2.792, 8.955, 5.297], [1.334, 4.182, 11.802], [8.465, 7.673, 10.419], [0.716, 5.688, 11.906], [8.356, 4.876, 11.092], [1.22, 9.932, 13.802], [0.823, 3.657, 5.555], [3.713, 8.839, 10.79], [6.094, 0.882, 9.933], [7.473, 9.869, 11.689], [8.852, 2.126, 11.753], [1.941, 0.208, 12.603], [3.788, 9.513, 8.098], [1.086, 4.467, 8.006], [6.609, 2.054, 5.445], [2.963, 7.455, 6.127], [3.98, 7.414, 10.078], [4.731, 3.863, 5.82], [3.107, 1.214, 13.043], [4.203, 5.878, 9.57], [4.02, 1.155, 5.292], [2.555, 3.835, 10.779], [9.383, 8.471, 12.703], [5.126, 9.281, 11.366], [8.201, 5.135, 7.127], [9.337, 1.757, 5.697], [6.716, 5.608, 6.558], [10.17, 8.277, 15.195], [8.079, 3.522, 7.154], [2.84, 0.066, 7.329], [6.01, 0.874, 8.32], [5.431, 5.329, 10.457], [5.057, 2.26, 5.978], [9.622, 5.495, 6.356], [10.006, 1.326, 10.915], [6.081, 0.075, 11.361], [3.342, 8.028, 7.604], [1.396, 0.926, 5.25], [5.08, 5.308, 6.545], [8.839, 8.195, 14.212], [8.025, 3.521, 11.959], [7.493, 1.018, 7.641], [4.761, 0.207, 14.758], [0.919, 1.094, 11.698], [1.676, 6.366, 6.144], [2.809, 5.223, 10.001], [4.594, 1.46, 13.667], [10.116, 2.428, 9.694], [4.261, 6.503, 5.747], [3.294, 9.809, 9.591], [8.185, 3.854, 13.539], [0.707, 5.04, 6.494], [8.764, 9.041, 11.278], [0.707, 1.94, 7.522], [1.301, 2.17, 17.279], [5.08, 1.998, 7.591], [5.671, 1.051, 12.543], [10.093, 4.15, 21.264], [1.028, 7.417, 17.834], [8.22, 6.733, 14.664], [4.842, 1.564, 22.369], [8.342, 1.564, 22.371], [4.866, 2.897, 14.294], [6.591, 5.513, 22.744], [2.79, 8.518, 17.489], [3.117, 9.617, 19.133], [6.526, 9.644, 19.178], [10.058, 9.678, 19.108], [10.027, 8.746, 17.278], [1.338, 8.287, 20.988], [10.094, 2.708, 22.793], [4.841, 8.286, 20.985], [5.486, 6.646, 15.65], [10.708, 3.764, 15.342], [4.846, 5.564, 20.785], [10.119, 4.655, 18.996], [2.918, 8.451, 15.523], [8.336, 8.285, 20.986], [10.086, 9.399, 21.271], [8.34, 5.566, 20.785], [10.087, 0.264, 22.743], [3.093, 4.321, 19.103], [1.543, 5.699, 18.686], [6.589, 9.403, 21.274], [8.346, 3.036, 20.977], [3.091, 2.706, 22.787], [1.269, 0.717, 18.757], [10.011, 1.791, 19.069], [4.346, 4.85, 14.835], [2.644, 3.514, 15.33], [1.342, 5.567, 20.784], [6.594, 4.152, 21.262], [6.59, 0.268, 22.75], [1.338, 6.81, 22.374], [6.417, 6.763, 18.191], [4.84, 6.81, 22.374], [4.369, 1.372, 16.806], [10.086, 7.954, 22.798], [6.626, 4.423, 19.153], [9.146, 4.959, 14.727], [4.863, 9.623, 16.922], [8.21, 5.561, 18.539], [1.34, 1.563, 22.368], [3.089, 5.511, 22.74], [4.844, 3.035, 20.975], [3.09, 0.264, 22.741], [1.338, 0.316, 20.784], [3.379, 6.792, 18.404], [9.923, 3.004, 17.393], [8.336, 6.81, 22.375], [6.495, 1.656, 18.704], [3.18, 2.95, 17.412], [3.089, 9.398, 21.269], [8.171, 0.593, 18.614], [4.951, 5.465, 18.603], [8.179, 9.594, 17.14], [8.807, 7.158, 17.519], [3.15, 1.658, 18.981], [1.292, 9.912, 17.196], [4.847, 0.316, 20.786], [3.089, 7.953, 22.796], [4.981, 0.452, 18.747], [4.613, 4.385, 16.939], [8.337, 0.316, 20.787], [1.342, 3.036, 20.973], [6.587, 7.957, 22.803], [3.093, 4.15, 21.262], [10.09, 5.513, 22.742], [6.592, 2.71, 22.788], [2.739, 6.034, 14.534], [3.914, 3.443, 11.539], [2.633, 9.287, 11.952], [10.392, 5.783, 13.326], [8.598, 4.575, 16.782], [1.788, 7.823, 13.971], [1.48, 4.048, 15.742], [4.647, 0.249, 16.078], [6.739, 8.027, 16.392], [5.175, 5.249, 13.076], [8.667, 1.682, 16.946], [1.57, 4.73, 16.969]]}, "run_times": ["melt and quench of 2 cells with the learned potential PET-MAD, 64 runs (156 atoms): 2,902 to 4,770 s each on 4 vCPUs (AMD EPYC).", "r²SCAN relaxation, 127 runs (156 atoms): 248 to 3,036 s each on 16 vCPUs (AMD EPYC, Intel Xeon).", "HSE06 single point, 4 runs (156 atoms): 382 to 562 s each on 16 vCPUs (AMD EPYC)."]}